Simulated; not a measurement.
{"material": "amorphous SiO₂/largely crystalline HfO₂ with an oxide layer of 75% Mo and 25% Pb", "family": "dipole layers between amorphous silica and largely crystalline hafnia", "design": {"dopant": "Mo", "codopant": "Pb", "share": 25}, "added_cations_1e14_per_cm2": {"Mo": 5.44, "Pb": 1.81}, "method": "Learned potentials made this structure. NEP89 quenched the two films, and PET-MAD relaxed them, and then, with every mass set to 25 u, melted the middle of the stack at 5000 K, held it at 3200 K for 4.5 ps, cooled it to 1400 K in 9 ps and then to 100 K, and relaxed it. r²SCAN at 500 eV (PAW, Γ point, dipole correction) then relaxed it for up to 12 steps, towards 0.12 eV/Å. Atoms tagged 0 stayed where the potentials put them, and those tagged 2 moved as one body. The undoped stacks' and crystalline oxides' values were calculated beforehand in the DFT code, with the same PAW files. A threshold shift is the vacuum step of a blank, which is the same stack with a layer of HfO₂, less this stack's.", "check_against_measurements": "This method missed its check: for six elements, differences between mean shifts were 0.32 V off, where 0.25 was allowed and predicting no change gives 0.44. That supports a large change's direction, and not its size. The other quantities are unchecked. No measured shift was compared for Mo. No measured shift was compared for Pb.", "limits": "There is no silicon channel, gate metal or fixed charge, and the layer was put at the interface by hand. The potentials have no explicit long-range electrostatics. PET-MAD's energies favour large dipoles more than r²SCAN's do, so it probably exaggerates differences between layers. The slab's free faces can set its gap. The melt's height is fixed by an assumed volume for each oxide, which the added thickness mostly repeats.", "note": "This is one small glass. Its step scatters from glass to glass by 0.6 to 1.2 V, depending on the layer, so only the mean of many is a prediction. A state's shares are as the DFT code divides it among the atoms, and another division would give other shares.", "zero_of_the_shifts": "The blank only adds HfO₂ to HfO₂, which should shift nothing, yet its vacuum step lies 0.26 ± 0.05 V from that of the stack with no layer, for an unknown cause. So the zero of these shifts is unsure by about that much, and those from the blank were mostly more negative than the measured ones.", "threshold_shift_of_all_cells_V": {"mean": -0.467, "standard_error": 0.072, "cells": 124, "mean_from_the_stack_with_no_layer": -0.209}, "r2SCAN": {"vacuum_step_hafnia_less_silica_eV": -1.482, "slab_gap_eV": 2.727, "highest_filled_state_shares": {"O": 0.97, "Si": 0.0, "Hf": 0.0, "Mo": 0.02, "Pb": 0.01}, "lowest_empty_state_shares": {"O": 0.37, "Si": 0.0, "Hf": 0.04, "Mo": 0.59, "Pb": 0.0}, "threshold_shift_V": -0.446, "largest_force_left_eV_per_angstrom": 0.142, "dopants": {"Mo": {"effective_coordination_number": 3.99, "oxygen_bond_angstrom": 1.789, "share_of_its_oxygens_on_Si": 0.04, "share_of_its_oxygens_on_Hf": 0.48}, "Pb": {"effective_coordination_number": 3.21, "oxygen_bond_angstrom": 2.366, "share_of_its_oxygens_on_Si": 0.25, "share_of_its_oxygens_on_Hf": 0.0}}, "Si_O_Si_bridges": 47, "oxygens_on_one_Si": 2, "O_O_bonds": 0}, "structure_from_the_learned_potentials": {"cell_angstrom": [10.5, 10.5, 30.0], "elements": "O O O O Si O O Si Si Si O O Si O O O O Si Si O O O O O Si Si O Si O O O O O Si Si Si O Si Si Si Si O O O O O O Si O O O O O O O O O O Si Si Si O O Si O O Si O O O Si O O O O O Hf O O Hf O O O O Hf O O O O O O O Hf O Hf O Hf O O Hf O O Hf Hf Hf Hf O Hf Hf O O Hf O O Hf O O O O O O Hf Hf O Hf O O O O O Hf Hf Hf O O Hf O Hf O O Hf O O O O O O Mo Mo O O O Mo Mo O O O O O O O O O Pb O O O Mo O O Pb Mo", "tags": "1011010000011000100100010110010101111111100011011001010111101110100100012111122221221221111122111222111211122112121221212111211212122222122112221111111111111111111111111111", "positions_angstrom": [[1.925, 9.903, 9.809], [8.428, 9.501, 7.177], [1.197, 2.444, 9.423], [2.657, 6.998, 9.707], [6.46, 1.243, 5.701], [7.19, 6.535, 11.537], [7.334, 5.438, 5.418], [0.918, 10.482, 6.215], [5.293, 10.36, 7.946], [8.407, 6.592, 5.876], [3.147, 2.494, 5.784], [9.258, 4.977, 12.067], [6.649, 7.864, 10.753], [2.041, 4.934, 5.754], [6.105, 4.55, 7.668], [6.341, 0.931, 7.293], [5.224, 10.411, 9.537], [0.314, 2.493, 8.028], [7.405, 8.448, 7.873], [1.773, 8.741, 12.178], [0.814, 1.424, 6.938], [8.409, 8.034, 5.046], [5.873, 8.886, 7.484], [4.528, 5.11, 9.953], [0.693, 5.272, 6.622], [5.338, 10.386, 11.157], [5.707, 1.405, 11.68], [3.574, 0.929, 5.829], [9.287, 2.164, 8.421], [5.367, 2.771, 9.438], [3.861, 0.274, 7.305], [3.873, 10.058, 11.712], [2.281, 0.068, 5.317], [0.589, 9.44, 9.016], [2.262, 7.312, 12.809], [0.331, 5.074, 11.778], [4.589, 6.333, 15.841], [1.125, 6.644, 9.358], [9.08, 1.262, 9.748], [7.637, 5.051, 12.147], [2.295, 10.064, 11.387], [7.872, 6.982, 7.368], [10.147, 10.115, 5.266], [5.003, 0.852, 5.031], [6.406, 9.237, 11.637], [0.202, 7.955, 9.503], [0.218, 3.897, 7.287], [6.435, 2.409, 10.604], [0.886, 8.242, 16.325], [9.927, 5.966, 5.851], [1.153, 6.205, 7.85], [5.182, 7.549, 10.149], [7.592, 0.254, 5.04], [1.706, 1.046, 11.739], [3.555, 4.084, 7.795], [7.514, 1.337, 10.018], [3.583, 6.662, 12.061], [7.065, 3.77, 11.216], [0.873, 2.254, 11.046], [6.264, 4.364, 6.036], [3.982, 6.54, 10.489], [9.817, 10.352, 9.45], [0.502, 5.446, 10.21], [4.898, 4.13, 8.708], [9.783, 1.892, 11.071], [6.743, 2.852, 5.586], [3.355, 4.049, 6.169], [1.064, 3.615, 11.905], [0.94, 9.397, 7.419], [4.732, 4.597, 5.48], [8.635, 9.6, 5.568], [7.558, 8.339, 9.49], [4.494, 9.516, 23.154], [1.067, 6.234, 12.623], [3.062, 0.801, 21.345], [5.774, 4.255, 21.012], [9.549, 4.202, 19.533], [7.262, 0.77, 24.913], [1.964, 9.515, 22.948], [0.722, 2.517, 24.536], [7.262, 7.773, 24.925], [10.38, 0.496, 17.633], [7.262, 4.266, 24.92], [4.819, 4.271, 24.962], [4.242, 0.807, 19.636], [4.819, 7.765, 24.965], [4.498, 2.519, 23.149], [8.39, 7.836, 21.132], [8.285, 0.706, 21.286], [5.594, 5.949, 19.089], [3.089, 4.229, 21.311], [5.74, 0.779, 21.161], [5.967, 2.517, 24.542], [9.741, 9.516, 23.156], [4.32, 4.217, 19.536], [5.165, 9.523, 19.4], [6.933, 2.485, 20.848], [4.82, 0.769, 24.965], [7.213, 6.026, 22.964], [5.966, 9.516, 24.546], [6.829, 3.035, 16.488], [3.105, 7.918, 21.069], [1.792, 1.401, 17.718], [0.717, 6.017, 24.538], [1.654, 2.544, 20.897], [1.542, 9.585, 20.865], [2.336, 10.365, 19.152], [3.379, 7.767, 23.433], [5.962, 6.018, 24.546], [0.472, 0.847, 21.119], [8.646, 9.682, 16.133], [8.626, 7.769, 23.447], [0.539, 4.286, 20.972], [7.212, 9.518, 22.96], [6.901, 5.941, 20.846], [4.496, 6.019, 23.146], [10.074, 4.271, 24.967], [0.086, 5.084, 14.917], [2.015, 7.77, 24.912], [5.527, 2.434, 19.279], [9.742, 6.021, 23.152], [1.733, 5.985, 20.839], [6.774, 9.594, 20.85], [2.919, 2.594, 19.323], [3.382, 4.268, 23.43], [8.32, 5.901, 19.452], [1.475, 3.022, 16.545], [1.969, 2.52, 22.948], [6.292, 0.477, 16.762], [2.016, 4.264, 24.905], [4.349, 7.609, 19.444], [3.384, 0.767, 23.431], [8.63, 4.269, 23.445], [10.075, 0.769, 24.965], [9.745, 2.521, 23.153], [0.721, 9.515, 24.537], [0.609, 7.678, 21.128], [8.632, 0.768, 23.442], [2.015, 0.765, 24.901], [8.318, 4.218, 21.313], [9.578, 0.838, 19.562], [1.966, 6.024, 22.952], [10.073, 7.765, 24.969], [7.218, 2.523, 22.958], [4.65, 2.352, 15.097], [2.626, 7.547, 14.365], [2.089, 5.718, 16.672], [10.42, 3.806, 16.007], [9.631, 7.539, 19.677], [3.082, 5.896, 19.38], [9.511, 4.366, 17.478], [10.271, 9.368, 19.754], [0.281, 9.826, 15.943], [3.004, 7.027, 16.152], [5.87, 7.705, 20.968], [1.821, 0.288, 16.037], [10.452, 9.941, 14.29], [8.967, 8.014, 18.17], [6.435, 8.165, 17.156], [3.451, 8.016, 17.633], [0.386, 2.46, 19.179], [7.759, 10.158, 19.044], [0.269, 6.13, 19.263], [7.339, 2.549, 14.199], [3.938, 1.176, 17.545], [9.454, 2.591, 15.178], [4.467, 3.966, 17.416], [7.32, 9.66, 17.275], [7.166, 4.732, 13.647], [8.336, 2.523, 19.384], [6.577, 5.69, 16.804], [5.136, 2.428, 16.718]]}, "structure_after_r2SCAN": {"cell_angstrom": [10.5, 10.5, 30.0], "elements": "O O O O Si O O Si Si Si O O Si O O O O Si Si O O O O O Si Si O Si O O O O O Si Si Si O Si Si Si Si O O O O O O Si O O O O O O O O O O Si Si Si O O Si O O Si O O O Si O O O O O Hf O O Hf O O O O Hf O O O O O O O Hf O Hf O Hf O O Hf O O Hf Hf Hf Hf O Hf Hf O O Hf O O Hf O O O O O O Hf Hf O Hf O O O O O Hf Hf Hf O O Hf O Hf O O Hf O O O O O O Mo Mo O O O Mo Mo O O O O O O O O O Pb O O O Mo O O Pb Mo", "tags": "1011010000011000100100010110010101111111100011011001010111101110100100012111122221221221111122111222111211122112121221212111211212122222122112221111111111111111111111111111", "positions_angstrom": [[1.918, 9.932, 9.779], [8.428, 9.501, 7.177], [1.193, 2.45, 9.425], [2.622, 6.971, 9.721], [6.46, 1.243, 5.701], [7.126, 6.535, 11.536], [7.334, 5.438, 5.418], [0.918, 10.482, 6.215], [5.293, 10.36, 7.946], [8.407, 6.592, 5.876], [3.147, 2.494, 5.784], [9.2, 4.984, 12.041], [6.614, 7.874, 10.742], [2.041, 4.934, 5.754], [6.105, 4.55, 7.668], [6.341, 0.931, 7.293], [5.225, 10.416, 9.536], [0.314, 2.493, 8.028], [7.405, 8.448, 7.873], [1.753, 8.74, 12.101], [0.814, 1.424, 6.938], [8.409, 8.034, 5.046], [5.873, 8.886, 7.484], [4.535, 5.113, 9.954], [0.693, 5.272, 6.622], [5.315, 10.382, 11.151], [5.687, 1.398, 11.676], [3.574, 0.929, 5.829], [9.287, 2.164, 8.421], [5.354, 2.768, 9.436], [3.861, 0.274, 7.305], [3.851, 10.063, 11.699], [2.281, 0.068, 5.317], [0.578, 9.441, 9.009], [2.218, 7.319, 12.737], [0.278, 5.072, 11.759], [4.524, 6.003, 15.536], [1.09, 6.634, 9.357], [9.072, 1.255, 9.738], [7.592, 5.061, 12.122], [2.278, 10.079, 11.356], [7.872, 6.982, 7.368], [10.147, 10.115, 5.266], [5.003, 0.852, 5.031], [6.379, 9.235, 11.642], [0.191, 7.959, 9.502], [0.218, 3.897, 7.287], [6.415, 2.396, 10.598], [0.698, 8.064, 16.286], [9.927, 5.966, 5.851], [1.153, 6.205, 7.85], [5.144, 7.57, 10.138], [7.592, 0.254, 5.04], [1.691, 1.054, 11.739], [3.555, 4.084, 7.795], [7.507, 1.343, 10.021], [3.563, 6.652, 12.053], [7.021, 3.754, 11.251], [0.855, 2.257, 11.04], [6.264, 4.364, 6.036], [3.964, 6.536, 10.479], [9.8, 10.344, 9.439], [0.437, 5.436, 10.188], [4.898, 4.13, 8.708], [9.77, 1.882, 11.064], [6.743, 2.852, 5.586], [3.355, 4.049, 6.169], [1.017, 3.62, 11.901], [0.94, 9.397, 7.419], [4.732, 4.597, 5.48], [8.635, 9.6, 5.568], [7.541, 8.337, 9.492], [4.303, 9.385, 22.891], [1.02, 6.251, 12.567], [2.892, 0.661, 21.085], [5.603, 4.095, 20.798], [9.383, 4.085, 19.274], [7.072, 0.639, 24.65], [1.774, 9.383, 22.684], [0.532, 2.385, 24.273], [7.072, 7.641, 24.662], [10.245, 0.352, 17.391], [7.071, 4.134, 24.656], [4.628, 4.139, 24.699], [4.1, 0.669, 19.392], [4.628, 7.633, 24.702], [4.307, 2.387, 22.886], [8.218, 7.738, 20.845], [8.119, 0.566, 21.015], [5.406, 5.807, 18.931], [2.904, 4.087, 21.047], [5.579, 0.648, 20.901], [5.777, 2.386, 24.279], [9.55, 9.385, 22.893], [4.157, 4.095, 19.311], [5.013, 9.373, 19.152], [6.772, 2.353, 20.579], [4.63, 0.638, 24.702], [7.023, 5.894, 22.701], [5.775, 9.385, 24.282], [6.572, 3.215, 16.137], [2.92, 7.78, 20.846], [1.646, 1.213, 17.469], [0.526, 5.886, 24.275], [1.488, 2.408, 20.631], [1.365, 9.444, 20.605], [2.196, 10.196, 18.892], [3.189, 7.635, 23.17], [5.771, 5.886, 24.282], [0.305, 0.711, 20.855], [8.554, 9.611, 15.817], [8.436, 7.637, 23.184], [0.358, 4.159, 20.704], [7.021, 9.387, 22.697], [6.721, 5.798, 20.582], [4.306, 5.888, 22.882], [9.884, 4.139, 24.704], [-0.043, 4.848, 14.609], [1.825, 7.639, 24.648], [5.377, 2.313, 19.018], [9.552, 5.889, 22.889], [1.533, 5.868, 20.577], [6.615, 9.462, 20.58], [2.769, 2.418, 19.078], [3.192, 4.137, 23.167], [8.177, 5.779, 19.224], [1.369, 2.854, 16.29], [1.778, 2.388, 22.684], [6.275, 0.6, 16.399], [1.825, 4.132, 24.642], [4.208, 7.451, 19.254], [3.194, 0.636, 23.168], [8.44, 4.138, 23.182], [9.885, 0.637, 24.702], [9.554, 2.389, 22.89], [0.53, 9.383, 24.274], [0.409, 7.544, 20.879], [8.442, 0.637, 23.179], [1.825, 0.634, 24.638], [8.142, 4.076, 21.047], [9.422, 0.716, 19.293], [1.776, 5.892, 22.689], [9.883, 7.634, 24.706], [7.027, 2.391, 22.695], [4.38, 2.264, 14.866], [2.56, 7.573, 14.296], [1.961, 5.556, 16.391], [10.322, 3.632, 15.777], [9.444, 7.425, 19.386], [2.898, 5.771, 19.144], [9.392, 4.261, 17.196], [10.104, 9.234, 19.476], [0.155, 9.595, 15.725], [3.007, 6.794, 15.94], [5.705, 7.582, 20.763], [1.68, 0.102, 15.797], [10.41, 9.485, 14.056], [8.739, 7.897, 17.893], [6.235, 8.286, 16.68], [3.418, 7.813, 17.375], [0.236, 2.328, 18.914], [7.574, 10.072, 18.743], [0.099, 6.025, 18.974], [7.254, 2.377, 14.099], [3.832, 1.017, 17.283], [9.325, 2.366, 15.039], [4.141, 3.776, 17.203], [7.197, 9.676, 16.934], [7.114, 4.756, 13.639], [8.186, 2.403, 19.116], [6.768, 5.564, 15.902], [4.912, 2.353, 16.465]]}, "run_times": ["melt and quench of 2 cells with the learned potential PET-MAD, 64 runs (172 atoms): 2,298 to 9,386 s each on 4 vCPUs (AMD EPYC, Intel Xeon).", "r²SCAN relaxation, 128 runs (172 atoms): 112 to 1,208 s each on 16 vCPUs (AMD EPYC, Intel Xeon).", "HSE06 single point, 4 runs (172 atoms): 526 to 946 s each on 16 vCPUs (AMD EPYC, Intel Xeon)."]}